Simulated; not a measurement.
{"material": "amorphous Ti₄₇La₂₀Al₁₈Nb₁₅ oxide", "nominal_atomic_percent": {"Al": 6.24, "La": 6.93, "Nb": 5.2, "O": 65.34, "Ti": 16.29}, "how_its_cells_were_made": "The learned potential PET-MAD-S 1.6 cooled 6 melts of about 98 atoms (starting temperature 2800 to 3500 K) at 61 to 77 K/ps, with its pressure corrected to DFT's, to 45% of their starting temperature, and then to 300 K in a few ps. VASP, in r²SCAN+rVV10 without spin, then relaxed each glass's atoms and volume at 0 K. Springs kept the hot anions from pairing. So fast a quench leaves more disorder than a real glass has, and the composition may really crystallise or unmix.", "cell": "Number 4 of 6. One cell's values scatter about the glass's.", "atoms_in_the_cell": {"Al": 6, "La": 7, "Nb": 5, "O": 64, "Ti": 16}, "structure": {"method": "A learned potential's quench, last relaxed in r²SCAN+rVV10 by our DFT code.", "cubic_cell_side_angstrom": 10.718, "positions_angstrom": {"Al": [[8.17, 9.3, 1.28], [7.13, 0.57, 3.54], [9.46, 0.73, 5.07], [3.06, 10.34, 0.34], [7.9, 5.82, 9.8], [9.12, 8.84, 4.13]], "La": [[1.82, 1.46, 3.28], [8.14, 1.91, 0.34], [3.76, 8.92, 3.15], [5.13, 7.07, 0.03], [2.92, 5.07, 2.83], [3.32, 0.62, 7.35], [3.04, 4.53, 6.91]], "Nb": [[0.34, 0.15, 0.51], [7.15, 1.51, 7.46], [9.76, 3.24, 3.47], [10.7, 1.69, 7.79], [6.2, 9.71, 5.84]], "O": [[9.26, 4.75, 9.63], [7.76, 0.13, 1.95], [5.27, 8.49, 8.72], [7.06, 8.95, 10.62], [0.51, 6.71, 9.77], [6.38, 3.4, 0.7], [6.02, 1.93, 3.13], [6.35, 5.21, 9.29], [8.75, 8.33, 2.56], [7.47, 6.19, 0.76], [1.88, 1.36, 0.07], [10.2, 1.27, 9.53], [8.56, 3.71, 2.08], [3.74, 0.57, 1.85], [10.2, 8.89, 8.32], [6.13, 1.15, 5.67], [10.31, 1.33, 1.71], [0.03, 1.97, 4.78], [6.88, 5.47, 3.71], [7.69, 0.17, 9.1], [1.6, 9.62, 9.98], [8.97, 1.01, 6.83], [4.03, 2.84, 0.27], [4.08, 2.97, 8.49], [4.91, 4.33, 5.17], [0.78, 0.28, 6.8], [1.52, 4.45, 8.91], [3.79, 2.89, 3.07], [0.75, 3.57, 2.86], [1.54, 10.09, 1.73], [8.48, 1.76, 3.98], [10.46, 10.02, 4.51], [4.46, 9.17, 6.17], [4.43, 6.44, 6.78], [4.42, 6.83, 3.97], [5.92, 0.83, 0.3], [5.12, 5.36, 1.75], [3.88, 5.13, 9.83], [5.73, 0.14, 7.72], [1.74, 2.15, 8.27], [7.26, 5.7, 6.44], [7.7, 9.15, 7.2], [3.97, 0.04, 9.56], [5.73, 10.02, 3.96], [7.43, 3.11, 6.42], [9.42, 7.61, 5.37], [1.62, 5.12, 5.01], [2.7, 6.72, 1.18], [2.51, 10.32, 4.72], [9.53, 4.65, 4.75], [1.33, 7.81, 4.84], [10.09, 3.48, 7.38], [2.91, 7.35, 9.14], [8.05, 10.17, 4.75], [3.42, 2.19, 5.57], [1.25, 6.41, 7.24], [6.76, 2.57, 8.91], [1.89, 4.23, 0.59], [2.2, 8.94, 7.28], [9.61, 5.94, 7.1], [9.51, 9.7, 0.1], [6.68, 7.83, 5.42], [8.15, 7.27, 8.79], [4.21, 9.03, 0.83]], "Ti": [[3.94, 7.91, 7.63], [8.64, 4.42, 6.34], [6.86, 4.92, 1.91], [1.2, 8.3, 8.81], [2.21, 5.85, 10.41], [1.23, 9.49, 5.58], [4.95, 1.87, 1.56], [8.14, 7.32, 6.73], [10.64, 5.31, 8.61], [4.89, 2.61, 4.62], [5.3, 3.77, 9.74], [0.46, 6.34, 5.63], [8.53, 9.14, 9.04], [5.78, 10.24, 9.68], [2.47, 2.98, 10.0], [5.76, 6.11, 4.96]]}}, "density": {"method": "The volume that VASP's r²SCAN+rVV10 gave after the learned potential's quench.", "known_error": "It was 4% from the measured density (root mean square) in 45 oxide glasses and dense films.", "g_per_cm3": 4.57}, "thermal_conductivity": {"method": "Calculated by the harmonic theory of Allen and Feldman, in r²SCAN+rVV10 without spin, by our plane-wave PAW DFT code. That relaxed the cell's atoms again at its volume, to 0.003 eV/Å, and found its force constants by perturbation theory, at 500 eV and Γ. They were interpolated to 4×4×4 wavevectors, with the long-ranged forces of the Born charges. A mode's diffusivity sums its couplings to the others by the heat flux, and we gave that sum's delta function a Gaussian's standard deviation of 1.2 meV, which is four spacings of the lower half of the modes. The modes have Bose–Einstein statistics, and the structure is frozen at every temperature. Anharmonicity, the long free paths of sound waves, any electrons' heat and a film's interfaces are left out.", "known_error": "It usually reads low, and it failed its check on films. For about 55 bulk oxide glasses at room temperature, it gave a median 0.8 of the measured value, and 0.65 to 1.1 for eight in ten. About a quarter of those were measured as diffusivities, which we multiplied by our own heat capacities. For 19 oxide and nitride films the median was 0.8 too, but that range was 0.5 to 1.6, and it predicted the changes between one laboratory's films no better than assuming none. In–Zn and In–Ga–Zn oxides read 0.45 to 0.75, and no oxide of Hf or Zr could be checked. Other temperatures are nearly unchecked, and the cold values can be much lower still, as Si₃N₄'s was at 100 K.", "at_300_k_w_per_m_k": 0.934, "along_x_y_and_z_at_300_k_w_per_m_k": [0.93, 0.958, 0.914], "by_temperature_w_per_m_k": {"100 K": 0.42, "150 K": 0.615, "200 K": 0.758, "250 K": 0.86, "300 K": 0.934, "400 K": 1.03, "500 K": 1.08, "600 K": 1.11}}, "dielectric_response": {"method": "Perturbation theory in r²SCAN+rVV10 by our DFT code, on a shifted 2×2×2 mesh, with the ions' part from the harmonic modes at Γ. One soft mode can dominate that part in a cell.", "known_error": "These weren't themselves checked against measurements. In 356 oxide cells both constants were a median 2% above those of a method in VASP, whose static constant erred by about 25% against measured oxides. That one was 1.6 to 1.8 times too high for five of nine films with much La or Zr, and only 0.4 to 0.6 of the four highest measured constants, those of Nb₂O₅, SrTa₂O₆, LaLuO₃ and a bismuth borate.", "electronic_dielectric_constant": 4.66, "static_dielectric_constant": 22.6, "mean_born_charges_e": {"Al": 3.07, "La": 4.34, "Nb": 5.95, "O": -2.44, "Ti": 4.87}}, "run_times": ["r²SCAN+rVV10 relaxation, perturbation theory with a field and Allen–Feldman sums in our DFT code (98 atoms): 537 s on 16 vCPUs (AMD EPYC)."]}